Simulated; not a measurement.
{"material": "amorphous Mg₀.₇Al₀.₃O₁.₁₅ on 4H-SiC", "family": "amorphous insulators on GaN and silicon carbide", "design": {"channel": "4H-SiC", "host": "Mg", "guest": "Al", "share": 0.3, "nitrogen": 0}, "what": "one periodic stack of amorphous Mg₀.₇Al₀.₃O₁.₁₅ and 4H-SiC(0001), with two interfaces", "formula": "Al16Mg38C120H24O74Si120", "method": "Quenched from the melt with the learned potential PET-MAD, and partly relaxed in r²SCAN with the channel's inner planes held. The barriers use this stack's line-up, HSE06 edges for the channel, and dielectric-dependent PBE0 edges for the vibrating glass. The channel is two mirrored halves, whose backs are capped with hydrogen and face each other across a gap.", "check_against_measurements": {"summary": "Barriers for holes were compared with 18 photoemission values from three groups, mostly of simple oxides on GaN. A change of insulator within one group's values was 0.63 eV off, against 1.03 eV for predicting no change, but among the metal oxides alone it was hardly better than predicting no change. Barriers for electrons failed the same check (1.6 eV off, no better than no change), and oxynitrides, the interface's own dipole and the other properties are unchecked.", "properties": {"barrier for holes": {"bar": "missed, with an error in a change of 0.63 eV, where 0.5 was allowed and predicting no change gives 1.03", "least_change_taken_as_resolved": "0.65 eV"}}, "failed": {"barrier for electrons": "an error in a change of 1.63 eV, against a bar of 0.50 and 1.60 for predicting no change"}}, "known_limit": "Against 12 measured cases on GaN and SiC, ten of this method's conduction edges were within about 0.8 eV, as often high as low. MgO's was about 3 eV too low, and that of an oxide of Al and Ti 1.5 eV too high. So a change in the barrier for electrons between insulators was no better than predicting none.", "caveats": ["By our own rule, a cell is partly crystallised if its cations' strongest Bragg peak is over half a perfect crystal's. Glassy ones have 0.15 to 0.4 of it, and some lie between.", "The hybrid's gaps of these glasses can miss those of real films by about 2 eV either way. Silica's is 9.9 eV against a measured 8.9 (Afanas'ev and Stesmans, 2000), and MgO's barriers on GaN are 2.3 eV for holes and 0.1 for electrons, against a measured 1.2 and 2.8 (Supardan and colleagues, 2019)."], "why_null": "On GaN, this method put the conduction edge about 3 eV too low for MgO, and 1.5 eV too high for an oxide of Al and Ti, so it gives no barrier for electrons for insulators like those.", "quench_ps": 13.8, "partly_crystallised": false, "strongest_bragg_peak_of_the_cations": 0.244, "barriers_ev": {"electrons": null, "holes": 3.159}, "r2scan_gap_at_one_k_point_ev": 2.04, "largest_force_left_ev_angstrom": 0.129, "structure_from_learned_potential": {"lattice_angstrom": [[9.228, 5.328, 0.0], [-9.228, 5.328, 0.0], [0.0, 0.0, 45.267]], "sites_fractional": [["Si", 0.0002, 0.5038, 0.6055], ["Si", 0.169, 0.8386, 0.6057], ["Si", 0.0022, 0.0073, 0.6049], ["Si", 0.1674, 0.3398, 0.6049], ["Si", 0.3347, 0.6756, 0.6053], ["Si", 0.3374, 0.176, 0.6065], ["Si", 0.5023, 0.5108, 0.6051], ["Si", 0.6709, 0.8425, 0.6041], ["Si", 0.5028, 0.0089, 0.606], ["Si", 0.6675, 0.3411, 0.6072], ["Si", 0.8342, 0.6704, 0.6057], ["Si", 0.8382, 0.1723, 0.6043], ["C", 0.167, 0.6709, 0.5916], ["C", 0.3361, 0.0077, 0.5923], ["C", 0.1707, 0.1734, 0.5918], ["C", 0.3345, 0.5075, 0.5917], ["C", 0.5018, 0.8412, 0.5919], ["C", 0.5025, 0.3416, 0.5925], ["C", 0.6689, 0.6738, 0.5912], ["C", 0.8361, 0.006, 0.5904], ["C", 0.6693, 0.1741, 0.5926], ["C", 0.8335, 0.5031, 0.5919], ["C", 0.0018, 0.8383, 0.5923], ["C", 0.0018, 0.3387, 0.591], ["Si", 0.1665, 0.6671, 0.5498], ["Si", 0.3337, 0.0014, 0.5501], ["Si", 0.1676, 0.1677, 0.5499], ["Si", 0.3334, 0.5012, 0.5498], ["Si", 0.5, 0.8347, 0.5498], ["Si", 0.5005, 0.3347, 0.5502], ["Si", 0.6671, 0.6677, 0.5496], ["Si", 0.8338, 0.0008, 0.5492], ["Si", 0.6669, 0.1681, 0.5501], ["Si", 0.833, 0.5001, 0.55], ["Si", 0.0002, 0.8339, 0.5501], ["Si", 0.0002, 0.3342, 0.5495], ["C", 0.1667, 0.5, 0.536], ["C", 0.3333, 0.8333, 0.536], ["C", 0.1667, 1.0, 0.536], ["C", 0.3333, 0.3333, 0.536], ["C", 0.5, 0.6667, 0.536], ["C", 0.5, 0.1667, 0.536], ["C", 0.6667, 0.5, 0.536], ["C", 0.8333, 0.8333, 0.536], ["C", 0.6667, 1.0, 0.536], ["C", 0.8333, 0.3333, 0.536], ["C", 0.0, 0.6667, 0.536], ["C", 0.0, 0.1667, 0.536], ["Si", 0.1667, 0.5, 0.4942], ["Si", 0.3333, 0.8333, 0.4942], ["Si", 0.1667, 1.0, 0.4942], ["Si", 0.3333, 0.3333, 0.4942], ["Si", 0.5, 0.6667, 0.4942], ["Si", 0.5, 0.1667, 0.4942], ["Si", 0.6667, 0.5, 0.4942], ["Si", 0.8333, 0.8333, 0.4942], ["Si", 0.6667, 1.0, 0.4942], ["Si", 0.8333, 0.3333, 0.4942], ["Si", 0.0, 0.6667, 0.4942], ["Si", 0.0, 0.1667, 0.4942], ["C", 0.1667, 0.6667, 0.4802], ["C", 0.3333, 0.0, 0.4802], ["C", 0.1667, 0.1667, 0.4802], ["C", 0.3333, 0.5, 0.4802], ["C", 0.5, 0.8333, 0.4802], ["C", 0.5, 0.3333, 0.4802], ["C", 0.6667, 0.6667, 0.4802], ["C", 0.8333, 0.0, 0.4802], ["C", 0.6667, 0.1667, 0.4802], ["C", 0.8333, 0.5, 0.4802], ["C", 0.0, 0.8333, 0.4802], ["C", 0.0, 0.3333, 0.4802], ["Si", 0.1667, 0.6667, 0.4385], ["Si", 0.3333, 0.0, 0.4385], ["Si", 0.1667, 0.1667, 0.4385], ["Si", 0.3333, 0.5, 0.4385], ["Si", 0.5, 0.8333, 0.4385], ["Si", 0.5, 0.3333, 0.4385], ["Si", 0.6667, 0.6667, 0.4385], ["Si", 0.8333, 0.0, 0.4385], ["Si", 0.6667, 0.1667, 0.4385], ["Si", 0.8333, 0.5, 0.4385], ["Si", 0.0, 0.8333, 0.4385], ["Si", 0.0, 0.3333, 0.4385], ["C", 1.0, 0.5, 0.4247], ["C", 0.1667, 0.8333, 0.4247], ["C", 0.0, 0.0, 0.4247], ["C", 0.1667, 0.3333, 0.4247], ["C", 0.3333, 0.6667, 0.4247], ["C", 0.3333, 0.1667, 0.4247], ["C", 0.5, 0.5, 0.4247], ["C", 0.6667, 0.8333, 0.4247], ["C", 0.5, 1.0, 0.4247], ["C", 0.6667, 0.3333, 0.4247], ["C", 0.8333, 0.6667, 0.4247], ["C", 0.8333, 0.1667, 0.4247], ["Si", 1.0, 0.5, 0.3829], ["Si", 0.1667, 0.8333, 0.3829], ["Si", 0.0, 0.0, 0.3829], ["Si", 0.1667, 0.3333, 0.3829], ["Si", 0.3333, 0.6667, 0.3829], ["Si", 0.3333, 0.1667, 0.3829], ["Si", 0.5, 0.5, 0.3829], ["Si", 0.6667, 0.8333, 0.3829], ["Si", 0.5, 1.0, 0.3829], ["Si", 0.6667, 0.3333, 0.3829], ["Si", 0.8333, 0.6667, 0.3829], ["Si", 0.8333, 0.1667, 0.3829], ["C", 0.1667, 0.6667, 0.369], ["C", 0.3333, 0.0, 0.369], ["C", 0.1667, 0.1667, 0.369], ["C", 0.3333, 0.5, 0.369], ["C", 0.5, 0.8333, 0.369], ["C", 0.5, 0.3333, 0.369], ["C", 0.6667, 0.6667, 0.369], ["C", 0.8333, 0.0, 0.369], ["C", 0.6667, 0.1667, 0.369], ["C", 0.8333, 0.5, 0.369], ["C", 0.0, 0.8333, 0.369], ["C", 0.0, 0.3333, 0.369], ["H", 0.1667, 0.6667, 0.3453], ["H", 0.3333, 0.0, 0.3453], ["H", 0.1667, 0.1667, 0.3453], ["H", 0.3333, 0.5, 0.3453], ["H", 0.5, 0.8333, 0.3453], ["H", 0.5, 0.3333, 0.3453], ["H", 0.6667, 0.6667, 0.3453], ["H", 0.8333, 0.0, 0.3453], ["H", 0.6667, 0.1667, 0.3453], ["H", 0.8333, 0.5, 0.3453], ["H", 0.0, 0.8333, 0.3453], ["H", 0.0, 0.3333, 0.3453], ["Si", 0.0007, 0.5003, 0.9984], ["Si", 0.1629, 0.8311, 0.9988], ["Si", 0.9973, 0.998, 0.0002], ["Si", 0.1667, 0.3346, 0.9994], ["Si", 0.3322, 0.6681, 0.0013], ["Si", 0.3314, 0.1594, 0.9979], ["Si", 0.4983, 0.4999, 0.9999], ["Si", 0.6647, 0.8315, 0.9998], ["Si", 0.4954, 0.9964, 0.9997], ["Si", 0.666, 0.3348, 0.9988], ["Si", 0.8323, 0.6682, 0.001], ["Si", 0.832, 0.1666, 0.9988], ["C", 0.1636, 0.665, 0.0139], ["C", 0.3306, 0.9968, 0.014], ["C", 0.1661, 0.1654, 0.0123], ["C", 0.3325, 0.4993, 0.0142], ["C", 0.5011, 0.8338, 0.014], ["C", 0.4983, 0.3314, 0.0126], ["C", 0.6649, 0.6661, 0.0142], ["C", 0.8309, 0.9996, 0.0134], ["C", 0.6653, 0.1673, 0.0126], ["C", 0.8329, 0.5, 0.0126], ["C", 0.9979, 0.8333, 0.0142], ["C", 0.9983, 0.3328, 0.0132], ["Si", 0.1658, 0.6663, 0.0554], ["Si", 0.3327, 0.9994, 0.0553], ["Si", 0.1668, 0.1664, 0.055], ["Si", 0.333, 0.4996, 0.0557], ["Si", 0.5004, 0.8336, 0.0557], ["Si", 0.4996, 0.3326, 0.055], ["Si", 0.6662, 0.6667, 0.0558], ["Si", 0.8328, 0.0, 0.0554], ["Si", 0.6664, 0.167, 0.055], ["Si", 0.8334, 0.4999, 0.0552], ["Si", 1.0, 0.8336, 0.0557], ["Si", 0.9998, 0.3335, 0.0552], ["C", 0.1667, 0.5, 0.0694], ["C", 0.3333, 0.8333, 0.0694], ["C", 0.1667, 1.0, 0.0694], ["C", 0.3333, 0.3333, 0.0694], ["C", 0.5, 0.6667, 0.0694], ["C", 0.5, 0.1667, 0.0694], ["C", 0.6667, 0.5, 0.0694], ["C", 0.8333, 0.8333, 0.0694], ["C", 0.6667, 1.0, 0.0694], ["C", 0.8333, 0.3333, 0.0694], ["C", 0.0, 0.6667, 0.0694], ["C", 0.0, 0.1667, 0.0694], ["Si", 0.1667, 0.5, 0.1112], ["Si", 0.3333, 0.8333, 0.1112], ["Si", 0.1667, 1.0, 0.1112], ["Si", 0.3333, 0.3333, 0.1112], ["Si", 0.5, 0.6667, 0.1112], ["Si", 0.5, 0.1667, 0.1112], ["Si", 0.6667, 0.5, 0.1112], ["Si", 0.8333, 0.8333, 0.1112], ["Si", 0.6667, 1.0, 0.1112], ["Si", 0.8333, 0.3333, 0.1112], ["Si", 0.0, 0.6667, 0.1112], ["Si", 0.0, 0.1667, 0.1112], ["C", 0.1667, 0.6667, 0.1252], ["C", 0.3333, 0.0, 0.1252], ["C", 0.1667, 0.1667, 0.1252], ["C", 0.3333, 0.5, 0.1252], ["C", 0.5, 0.8333, 0.1252], ["C", 0.5, 0.3333, 0.1252], ["C", 0.6667, 0.6667, 0.1252], ["C", 0.8333, 0.0, 0.1252], ["C", 0.6667, 0.1667, 0.1252], ["C", 0.8333, 0.5, 0.1252], ["C", 0.0, 0.8333, 0.1252], ["C", 0.0, 0.3333, 0.1252], ["Si", 0.1667, 0.6667, 0.1669], ["Si", 0.3333, 0.0, 0.1669], ["Si", 0.1667, 0.1667, 0.1669], ["Si", 0.3333, 0.5, 0.1669], ["Si", 0.5, 0.8333, 0.1669], ["Si", 0.5, 0.3333, 0.1669], ["Si", 0.6667, 0.6667, 0.1669], ["Si", 0.8333, 0.0, 0.1669], ["Si", 0.6667, 0.1667, 0.1669], ["Si", 0.8333, 0.5, 0.1669], ["Si", 0.0, 0.8333, 0.1669], ["Si", 0.0, 0.3333, 0.1669], ["C", 1.0, 0.5, 0.1807], ["C", 0.1667, 0.8333, 0.1807], ["C", 0.0, 0.0, 0.1807], ["C", 0.1667, 0.3333, 0.1807], ["C", 0.3333, 0.6667, 0.1807], ["C", 0.3333, 0.1667, 0.1807], ["C", 0.5, 0.5, 0.1807], ["C", 0.6667, 0.8333, 0.1807], ["C", 0.5, 1.0, 0.1807], ["C", 0.6667, 0.3333, 0.1807], ["C", 0.8333, 0.6667, 0.1807], ["C", 0.8333, 0.1667, 0.1807], ["Si", 1.0, 0.5, 0.2225], ["Si", 0.1667, 0.8333, 0.2225], ["Si", 0.0, 0.0, 0.2225], ["Si", 0.1667, 0.3333, 0.2225], ["Si", 0.3333, 0.6667, 0.2225], ["Si", 0.3333, 0.1667, 0.2225], ["Si", 0.5, 0.5, 0.2225], ["Si", 0.6667, 0.8333, 0.2225], ["Si", 0.5, 1.0, 0.2225], ["Si", 0.6667, 0.3333, 0.2225], ["Si", 0.8333, 0.6667, 0.2225], ["Si", 0.8333, 0.1667, 0.2225], ["C", 0.1667, 0.6667, 0.2364], ["C", 0.3333, 0.0, 0.2364], ["C", 0.1667, 0.1667, 0.2364], ["C", 0.3333, 0.5, 0.2364], ["C", 0.5, 0.8333, 0.2364], ["C", 0.5, 0.3333, 0.2364], ["C", 0.6667, 0.6667, 0.2364], ["C", 0.8333, 0.0, 0.2364], ["C", 0.6667, 0.1667, 0.2364], ["C", 0.8333, 0.5, 0.2364], ["C", 0.0, 0.8333, 0.2364], ["C", 0.0, 0.3333, 0.2364], ["H", 0.1667, 0.6667, 0.2601], ["H", 0.3333, 0.0, 0.2601], ["H", 0.1667, 0.1667, 0.2601], ["H", 0.3333, 0.5, 0.2601], ["H", 0.5, 0.8333, 0.2601], ["H", 0.5, 0.3333, 0.2601], ["H", 0.6667, 0.6667, 0.2601], ["H", 0.8333, 0.0, 0.2601], ["H", 0.6667, 0.1667, 0.2601], ["H", 0.8333, 0.5, 0.2601], ["H", 0.0, 0.8333, 0.2601], ["H", 0.0, 0.3333, 0.2601], ["O", 0.4036, 0.3027, 0.8006], ["Mg", 0.0121, 0.3478, 0.6701], ["O", 0.9115, 0.3852, 0.7547], ["O", 0.6955, 0.7798, 0.7494], ["O", 0.1602, 0.3905, 0.8077], ["O", 0.4326, 0.0031, 0.856], ["O", 0.3285, 0.5598, 0.9128], ["Al", 0.4479, 0.1586, 0.8815], ["Mg", 0.869, 0.0063, 0.8846], ["O", 0.8291, 0.8286, 0.9093], ["Mg", 0.0237, 0.5551, 0.721], ["O", 0.5014, 0.5037, 0.9636], ["Mg", 0.8507, 0.5301, 0.9417], ["O", 0.3281, 0.371, 0.6915], ["Mg", 0.7976, 0.9342, 0.7204], ["O", 0.9805, 0.8959, 0.7301], ["Mg", 0.1805, 0.5158, 0.9437], ["O", 0.7343, 0.0745, 0.8653], ["Al", 0.9948, 0.8464, 0.6914], ["Al", 0.787, 0.4388, 0.7674], ["Mg", 0.4821, 0.6552, 0.9431], ["O", 0.3819, 0.9228, 0.7023], ["Mg", 0.3243, 0.0021, 0.6647], ["Al", 0.5553, 0.9867, 0.8804], ["O", 0.8397, 0.8611, 0.6837], ["Mg", 0.6236, 0.7717, 0.8465], ["Mg", 0.0913, 0.1164, 0.7262], ["O", 0.8097, 0.5954, 0.7476], ["O", 0.3385, 0.6858, 0.6421], ["O", 0.2233, 0.6162, 0.8562], ["O", 0.0294, 0.1667, 0.9026], ["Mg", 0.2599, 0.0739, 0.7915], ["Al", 0.1059, 0.4983, 0.8301], ["Mg", 0.3235, 0.5134, 0.6627], ["O", 0.8397, 0.3446, 0.692], ["O", 0.9547, 0.6913, 0.8542], ["Al", 0.2578, 0.3011, 0.8214], ["O", 0.6056, 0.3044, 0.762], ["Mg", 0.6812, 0.6909, 0.6639], ["O", 0.0003, 0.501, 0.9616], ["O", 0.3445, 0.1842, 0.6435], ["Mg", 0.201, 0.8608, 0.8724], ["O", 0.6319, 0.6055, 0.8641], ["O", 0.5159, 0.8067, 0.8776], ["O", 0.5072, 0.0182, 0.6432], ["O", 0.1813, 0.8387, 0.6415], ["Mg", 0.4969, 0.3798, 0.6699], ["O", 0.9764, 0.989, 0.9634], ["Mg", 0.6948, 0.1845, 0.6644], ["Mg", 0.8176, 0.4543, 0.8658], ["Al", 0.9494, 0.6607, 0.8159], ["O", 0.0015, 0.1627, 0.6896], ["Mg", 0.5507, 0.1058, 0.7692], ["O", 0.8211, 0.6574, 0.6412], ["Mg", 0.4838, 0.3334, 0.9448], ["O", 0.502, 0.5261, 0.6417], ["Al", 0.7965, 0.18, 0.8327], ["O", 0.6155, 0.9994, 0.7453], ["O", 0.4448, 0.3155, 0.903], ["O", 0.8458, 0.1701, 0.6409], ["O", 0.3609, 0.9591, 0.7868], ["O", 0.6465, 0.1561, 0.8096], ["O", 0.2606, 0.1262, 0.749], ["O", 0.9188, 0.3679, 0.8415], ["O", 0.8116, 0.5555, 0.9008], ["Al", 0.4736, 0.8507, 0.7236], ["O", 0.4946, 0.9945, 0.9637], ["O", 0.9986, 0.5013, 0.6419], ["Mg", 0.5102, 0.6836, 0.773], ["O", 0.9691, 0.8123, 0.7944], ["O", 0.1557, 0.8309, 0.9637], ["O", 0.1663, 0.3459, 0.6411], ["O", 0.9169, 0.1142, 0.748], ["Al", 0.8332, 0.8283, 0.9474], ["Mg", 0.9888, 0.268, 0.7796], ["Mg", 0.1537, 0.6695, 0.6649], ["O", 0.9999, 0.0255, 0.6405], ["Mg", 0.2397, 0.9525, 0.7266], ["O", 0.3292, 0.3636, 0.8564], ["O", 0.9984, 0.6819, 0.6901], ["O", 0.1671, 0.5277, 0.6945], ["Mg", 0.3427, 0.5417, 0.7192], ["O", 0.8361, 0.8661, 0.8532], ["O", 0.7126, 0.0262, 0.6887], ["Al", 0.5049, 0.4274, 0.8711], ["O", 0.5723, 0.8245, 0.8065], ["O", 0.8322, 0.6774, 0.9641], ["Mg", 0.0046, 0.1704, 0.944], ["Mg", 0.1756, 0.1857, 0.6665], ["O", 0.1452, 0.1138, 0.8182], ["O", 0.2826, 0.805, 0.9043], ["Mg", 0.5925, 0.3203, 0.8138], ["O", 0.0915, 0.626, 0.8059], ["Mg", 0.5224, 0.8607, 0.6648], ["Mg", 0.4835, 0.9495, 0.8191], ["Mg", 0.9514, 0.9677, 0.8197], ["O", 0.6791, 0.856, 0.6406], ["O", 0.1696, 0.0075, 0.6896], ["O", 0.6707, 0.3417, 0.9609], ["Mg", 0.822, 0.2027, 0.7225], ["O", 0.4815, 0.5149, 0.7475], ["O", 0.6606, 0.3398, 0.6444], ["O", 0.1119, 0.7509, 0.7463], ["Mg", 0.3184, 0.937, 0.939], ["O", 0.1598, 0.3389, 0.9632], ["O", 0.8706, 0.103, 0.808], ["Mg", 0.2224, 0.2219, 0.8908], ["O", 0.3406, 0.1535, 0.962], ["O", 0.585, 0.3195, 0.8574], ["O", 0.3661, 0.7091, 0.7504], ["Mg", 0.735, 0.9694, 0.7769], ["O", 0.7896, 0.497, 0.8047], ["O", 0.2548, 0.0575, 0.8843], ["O", 0.3368, 0.6709, 0.9657], ["O", 0.8299, 0.1641, 0.9621], ["O", 0.4929, 0.7281, 0.6979], ["O", 0.6578, 0.5439, 0.6948], ["Al", 0.3294, 0.6829, 0.8879], ["Mg", 0.4287, 0.3189, 0.7573], ["Al", 0.8172, 0.7091, 0.879], ["O", 0.6701, 0.8174, 0.9625], ["Al", 0.6589, 0.609, 0.7312], ["O", 0.5503, 0.1084, 0.9069], ["Mg", 0.8291, 0.5116, 0.6693], ["Al", 0.8564, 0.0243, 0.6642], ["Mg", 0.2382, 0.7485, 0.7763], ["Mg", 0.656, 0.1565, 0.9451], ["Al", 0.9615, 0.7697, 0.7565]]}, "structure_after_r2scan": {"lattice_angstrom": [[9.228, 5.328, 0.0], [-9.228, 5.328, 0.0], [0.0, 0.0, 45.267]], "sites_fractional": [["Si", 0.001, 0.5017, 0.6052], ["Si", 0.1682, 0.8345, 0.6056], ["Si", 0.0012, 0.0042, 0.6053], ["Si", 0.1677, 0.3365, 0.6046], ["Si", 0.335, 0.6725, 0.6055], ["Si", 0.3359, 0.1712, 0.6064], ["Si", 0.5021, 0.5076, 0.605], ["Si", 0.6706, 0.8396, 0.6046], ["Si", 0.5017, 0.0056, 0.6065], ["Si", 0.6674, 0.3376, 0.6069], ["Si", 0.8347, 0.6689, 0.606], ["Si", 0.838, 0.1692, 0.6044], ["C", 0.1676, 0.6684, 0.5914], ["C", 0.3354, 0.0042, 0.5923], ["C", 0.1697, 0.1699, 0.5918], ["C", 0.3346, 0.5048, 0.5916], ["C", 0.502, 0.8388, 0.5922], ["C", 0.5018, 0.3382, 0.5926], ["C", 0.6691, 0.6716, 0.5915], ["C", 0.8355, 0.0031, 0.5906], ["C", 0.6689, 0.1709, 0.5927], ["C", 0.8337, 0.5015, 0.592], ["C", 0.0017, 0.8363, 0.5923], ["C", 0.0016, 0.336, 0.591], ["Si", 0.1667, 0.6666, 0.5498], ["Si", 0.3337, 0.0008, 0.5502], ["Si", 0.1674, 0.1669, 0.5499], ["Si", 0.3334, 0.5009, 0.5498], ["Si", 0.5001, 0.8344, 0.55], ["Si", 0.5004, 0.3341, 0.5502], ["Si", 0.6672, 0.6675, 0.5498], ["Si", 0.8337, 0.0003, 0.5494], ["Si", 0.6669, 0.1674, 0.5502], ["Si", 0.8331, 0.4999, 0.5501], ["Si", 0.0001, 0.8336, 0.5502], ["Si", 0.0002, 0.3337, 0.5495], ["C", 0.1667, 0.5, 0.536], ["C", 0.3333, 0.8333, 0.536], ["C", 0.1667, 1.0, 0.536], ["C", 0.3333, 0.3333, 0.536], ["C", 0.5, 0.6667, 0.536], ["C", 0.5, 0.1667, 0.536], ["C", 0.6667, 0.5, 0.536], ["C", 0.8333, 0.8333, 0.536], ["C", 0.6667, 1.0, 0.536], ["C", 0.8333, 0.3333, 0.536], ["C", 0.0, 0.6667, 0.536], ["C", 0.0, 0.1667, 0.536], ["Si", 0.1667, 0.5, 0.4942], ["Si", 0.3333, 0.8333, 0.4942], ["Si", 0.1667, 1.0, 0.4942], ["Si", 0.3333, 0.3333, 0.4942], ["Si", 0.5, 0.6667, 0.4942], ["Si", 0.5, 0.1667, 0.4942], ["Si", 0.6667, 0.5, 0.4942], ["Si", 0.8333, 0.8333, 0.4942], ["Si", 0.6667, 1.0, 0.4942], ["Si", 0.8333, 0.3333, 0.4942], ["Si", 0.0, 0.6667, 0.4942], ["Si", 0.0, 0.1667, 0.4942], ["C", 0.1667, 0.6667, 0.4802], ["C", 0.3333, 0.0, 0.4802], ["C", 0.1667, 0.1667, 0.4802], ["C", 0.3333, 0.5, 0.4802], ["C", 0.5, 0.8333, 0.4802], ["C", 0.5, 0.3333, 0.4802], ["C", 0.6667, 0.6667, 0.4802], ["C", 0.8333, 0.0, 0.4802], ["C", 0.6667, 0.1667, 0.4802], ["C", 0.8333, 0.5, 0.4802], ["C", 0.0, 0.8333, 0.4802], ["C", 0.0, 0.3333, 0.4802], ["Si", 0.1667, 0.6667, 0.4385], ["Si", 0.3333, 0.0, 0.4385], ["Si", 0.1667, 0.1667, 0.4385], ["Si", 0.3333, 0.5, 0.4385], ["Si", 0.5, 0.8333, 0.4385], ["Si", 0.5, 0.3333, 0.4385], ["Si", 0.6667, 0.6667, 0.4385], ["Si", 0.8333, 0.0, 0.4385], ["Si", 0.6667, 0.1667, 0.4385], ["Si", 0.8333, 0.5, 0.4385], ["Si", 0.0, 0.8333, 0.4385], ["Si", 0.0, 0.3333, 0.4385], ["C", 1.0, 0.5, 0.4247], ["C", 0.1667, 0.8333, 0.4247], ["C", 0.0, 0.0, 0.4247], ["C", 0.1667, 0.3333, 0.4247], ["C", 0.3333, 0.6667, 0.4247], ["C", 0.3333, 0.1667, 0.4247], ["C", 0.5, 0.5, 0.4247], ["C", 0.6667, 0.8333, 0.4247], ["C", 0.5, 1.0, 0.4247], ["C", 0.6667, 0.3333, 0.4247], ["C", 0.8333, 0.6667, 0.4247], ["C", 0.8333, 0.1667, 0.4247], ["Si", 1.0, 0.5, 0.3829], ["Si", 0.1667, 0.8333, 0.3829], ["Si", 0.0, 0.0, 0.3829], ["Si", 0.1667, 0.3333, 0.3829], ["Si", 0.3333, 0.6667, 0.3829], ["Si", 0.3333, 0.1667, 0.3829], ["Si", 0.5, 0.5, 0.3829], ["Si", 0.6667, 0.8333, 0.3829], ["Si", 0.5, 1.0, 0.3829], ["Si", 0.6667, 0.3333, 0.3829], ["Si", 0.8333, 0.6667, 0.3829], ["Si", 0.8333, 0.1667, 0.3829], ["C", 0.1667, 0.6667, 0.369], ["C", 0.3333, 0.0, 0.369], ["C", 0.1667, 0.1667, 0.369], ["C", 0.3333, 0.5, 0.369], ["C", 0.5, 0.8333, 0.369], ["C", 0.5, 0.3333, 0.369], ["C", 0.6667, 0.6667, 0.369], ["C", 0.8333, 0.0, 0.369], ["C", 0.6667, 0.1667, 0.369], ["C", 0.8333, 0.5, 0.369], ["C", 0.0, 0.8333, 0.369], ["C", 0.0, 0.3333, 0.369], ["H", 0.1667, 0.6667, 0.3453], ["H", 0.3333, 0.0, 0.3453], ["H", 0.1667, 0.1667, 0.3453], ["H", 0.3333, 0.5, 0.3453], ["H", 0.5, 0.8333, 0.3453], ["H", 0.5, 0.3333, 0.3453], ["H", 0.6667, 0.6667, 0.3453], ["H", 0.8333, 0.0, 0.3453], ["H", 0.6667, 0.1667, 0.3453], ["H", 0.8333, 0.5, 0.3453], ["H", 0.0, 0.8333, 0.3453], ["H", 0.0, 0.3333, 0.3453], ["Si", 0.001, 0.4969, 0.9988], ["Si", 0.1622, 0.8292, 0.9993], ["Si", 0.9955, 0.993, 0.0005], ["Si", 0.1639, 0.3289, 0.9997], ["Si", 0.3318, 0.6657, 0.0008], ["Si", 0.3289, 0.1595, 0.9987], ["Si", 0.4991, 0.4961, 0.0003], ["Si", 0.6649, 0.8279, 0.9996], ["Si", 0.494, 0.9937, 0.0001], ["Si", 0.6643, 0.3296, 0.9994], ["Si", 0.8317, 0.6631, 0.0016], ["Si", 0.8319, 0.163, 0.9989], ["C", 0.1645, 0.663, 0.0139], ["C", 0.3299, 0.9955, 0.0141], ["C", 0.1628, 0.1616, 0.0131], ["C", 0.3317, 0.497, 0.0134], ["C", 0.5002, 0.8302, 0.0137], ["C", 0.4984, 0.3292, 0.0134], ["C", 0.665, 0.6633, 0.0144], ["C", 0.83, 0.9964, 0.0134], ["C", 0.6645, 0.1632, 0.0127], ["C", 0.8325, 0.4958, 0.0129], ["C", 0.9971, 0.8296, 0.0145], ["C", 0.9974, 0.3297, 0.0135], ["Si", 0.1661, 0.6658, 0.0554], ["Si", 0.3325, 0.9992, 0.0553], ["Si", 0.1658, 0.1655, 0.0551], ["Si", 0.3327, 0.4993, 0.0553], ["Si", 0.5003, 0.8328, 0.0555], ["Si", 0.4998, 0.3324, 0.0552], ["Si", 0.6662, 0.6663, 0.0558], ["Si", 0.8325, 0.9994, 0.0554], ["Si", 0.6663, 0.1662, 0.0551], ["Si", 0.8333, 0.499, 0.0553], ["Si", 0.9999, 0.8331, 0.0558], ["Si", 0.9994, 0.3327, 0.0552], ["C", 0.1667, 0.5, 0.0694], ["C", 0.3333, 0.8333, 0.0694], ["C", 0.1667, 1.0, 0.0694], ["C", 0.3333, 0.3333, 0.0694], ["C", 0.5, 0.6667, 0.0694], ["C", 0.5, 0.1667, 0.0694], ["C", 0.6667, 0.5, 0.0694], ["C", 0.8333, 0.8333, 0.0694], ["C", 0.6667, 1.0, 0.0694], ["C", 0.8333, 0.3333, 0.0694], ["C", 0.0, 0.6667, 0.0694], ["C", 0.0, 0.1667, 0.0694], ["Si", 0.1667, 0.5, 0.1112], ["Si", 0.3333, 0.8333, 0.1112], ["Si", 0.1667, 1.0, 0.1112], ["Si", 0.3333, 0.3333, 0.1112], ["Si", 0.5, 0.6667, 0.1112], ["Si", 0.5, 0.1667, 0.1112], ["Si", 0.6667, 0.5, 0.1112], ["Si", 0.8333, 0.8333, 0.1112], ["Si", 0.6667, 1.0, 0.1112], ["Si", 0.8333, 0.3333, 0.1112], ["Si", 0.0, 0.6667, 0.1112], ["Si", 0.0, 0.1667, 0.1112], ["C", 0.1667, 0.6667, 0.1252], ["C", 0.3333, 0.0, 0.1252], ["C", 0.1667, 0.1667, 0.1252], ["C", 0.3333, 0.5, 0.1252], ["C", 0.5, 0.8333, 0.1252], ["C", 0.5, 0.3333, 0.1252], ["C", 0.6667, 0.6667, 0.1252], ["C", 0.8333, 0.0, 0.1252], ["C", 0.6667, 0.1667, 0.1252], ["C", 0.8333, 0.5, 0.1252], ["C", 0.0, 0.8333, 0.1252], ["C", 0.0, 0.3333, 0.1252], ["Si", 0.1667, 0.6667, 0.1669], ["Si", 0.3333, 0.0, 0.1669], ["Si", 0.1667, 0.1667, 0.1669], ["Si", 0.3333, 0.5, 0.1669], ["Si", 0.5, 0.8333, 0.1669], ["Si", 0.5, 0.3333, 0.1669], ["Si", 0.6667, 0.6667, 0.1669], ["Si", 0.8333, 0.0, 0.1669], ["Si", 0.6667, 0.1667, 0.1669], ["Si", 0.8333, 0.5, 0.1669], ["Si", 0.0, 0.8333, 0.1669], ["Si", 0.0, 0.3333, 0.1669], ["C", 1.0, 0.5, 0.1807], ["C", 0.1667, 0.8333, 0.1807], ["C", 0.0, 0.0, 0.1807], ["C", 0.1667, 0.3333, 0.1807], ["C", 0.3333, 0.6667, 0.1807], ["C", 0.3333, 0.1667, 0.1807], ["C", 0.5, 0.5, 0.1807], ["C", 0.6667, 0.8333, 0.1807], ["C", 0.5, 1.0, 0.1807], ["C", 0.6667, 0.3333, 0.1807], ["C", 0.8333, 0.6667, 0.1807], ["C", 0.8333, 0.1667, 0.1807], ["Si", 1.0, 0.5, 0.2225], ["Si", 0.1667, 0.8333, 0.2225], ["Si", 0.0, 0.0, 0.2225], ["Si", 0.1667, 0.3333, 0.2225], ["Si", 0.3333, 0.6667, 0.2225], ["Si", 0.3333, 0.1667, 0.2225], ["Si", 0.5, 0.5, 0.2225], ["Si", 0.6667, 0.8333, 0.2225], ["Si", 0.5, 1.0, 0.2225], ["Si", 0.6667, 0.3333, 0.2225], ["Si", 0.8333, 0.6667, 0.2225], ["Si", 0.8333, 0.1667, 0.2225], ["C", 0.1667, 0.6667, 0.2364], ["C", 0.3333, 0.0, 0.2364], ["C", 0.1667, 0.1667, 0.2364], ["C", 0.3333, 0.5, 0.2364], ["C", 0.5, 0.8333, 0.2364], ["C", 0.5, 0.3333, 0.2364], ["C", 0.6667, 0.6667, 0.2364], ["C", 0.8333, 0.0, 0.2364], ["C", 0.6667, 0.1667, 0.2364], ["C", 0.8333, 0.5, 0.2364], ["C", 0.0, 0.8333, 0.2364], ["C", 0.0, 0.3333, 0.2364], ["H", 0.1667, 0.6667, 0.2601], ["H", 0.3333, 0.0, 0.2601], ["H", 0.1667, 0.1667, 0.2601], ["H", 0.3333, 0.5, 0.2601], ["H", 0.5, 0.8333, 0.2601], ["H", 0.5, 0.3333, 0.2601], ["H", 0.6667, 0.6667, 0.2601], ["H", 0.8333, 0.0, 0.2601], ["H", 0.6667, 0.1667, 0.2601], ["H", 0.8333, 0.5, 0.2601], ["H", 0.0, 0.8333, 0.2601], ["H", 0.0, 0.3333, 0.2601], ["O", 0.4001, 0.2506, 0.8003], ["Mg", 0.0146, 0.3433, 0.667], ["O", 0.9102, 0.3394, 0.753], ["O", 0.6942, 0.7343, 0.7494], ["O", 0.1527, 0.3353, 0.8071], ["O", 0.4312, 0.954, 0.8563], ["O", 0.3274, 0.5218, 0.9145], ["Al", 0.456, 0.1287, 0.8834], ["Mg", 0.8756, 0.9679, 0.8843], ["O", 0.8232, 0.791, 0.9096], ["Mg", 0.0129, 0.5212, 0.7185], ["O", 0.5048, 0.4981, 0.9641], ["Mg", 0.8462, 0.514, 0.9432], ["O", 0.3311, 0.3555, 0.6898], ["Mg", 0.7218, 0.8811, 0.7181], ["O", 0.9852, 0.8505, 0.7303], ["Mg", 0.1781, 0.5017, 0.9434], ["O", 0.7348, 0.0233, 0.8633], ["Al", 0.983, 0.8237, 0.6903], ["Al", 0.776, 0.3824, 0.7642], ["Mg", 0.4846, 0.6424, 0.9425], ["O", 0.3539, 0.8728, 0.7015], ["Mg", 0.315, 0.9915, 0.6645], ["Al", 0.5627, 0.9496, 0.8798], ["O", 0.8346, 0.8544, 0.6857], ["Mg", 0.6245, 0.7361, 0.8473], ["Mg", 0.0647, 0.0626, 0.7262], ["O", 0.8008, 0.5426, 0.7455], ["O", 0.3403, 0.6803, 0.6423], ["O", 0.2278, 0.5604, 0.8549], ["O", 0.0298, 0.1326, 0.903], ["Mg", 0.2555, 0.0262, 0.7907], ["Al", 0.1009, 0.4449, 0.8299], ["Mg", 0.3248, 0.5061, 0.6628], ["O", 0.8501, 0.3407, 0.6914], ["O", 0.9214, 0.6201, 0.8524], ["Al", 0.253, 0.2485, 0.8213], ["O", 0.5958, 0.2462, 0.758], ["Mg", 0.6767, 0.6816, 0.6642], ["O", 0.003, 0.4958, 0.9621], ["O", 0.341, 0.1748, 0.6434], ["Mg", 0.2252, 0.84, 0.874], ["O", 0.6235, 0.5662, 0.8646], ["O", 0.5145, 0.7666, 0.8801], ["O", 0.5043, 0.0132, 0.6438], ["O", 0.1788, 0.8298, 0.6413], ["Mg", 0.4979, 0.3679, 0.6676], ["O", 0.9716, 0.9768, 0.9637], ["Mg", 0.6965, 0.1805, 0.6648], ["Mg", 0.8144, 0.4105, 0.8671], ["Al", 0.9323, 0.5986, 0.8146], ["O", 0.9994, 0.1605, 0.6899], ["Mg", 0.5425, 0.0505, 0.7676], ["O", 0.8239, 0.6582, 0.6418], ["Mg", 0.4836, 0.3262, 0.9451], ["O", 0.5021, 0.5202, 0.6415], ["Al", 0.7939, 0.1314, 0.8312], ["O", 0.585, 0.9213, 0.7455], ["O", 0.4516, 0.2846, 0.9034], ["O", 0.8458, 0.1657, 0.641], ["O", 0.352, 0.9074, 0.7867], ["O", 0.6414, 0.105, 0.8084], ["O", 0.2467, 0.0827, 0.749], ["O", 0.9134, 0.3172, 0.8416], ["O", 0.8044, 0.5157, 0.9019], ["Al", 0.4331, 0.7917, 0.724], ["O", 0.491, 0.9857, 0.9641], ["O", 0.0011, 0.4982, 0.6414], ["Mg", 0.5037, 0.639, 0.7724], ["O", 0.9524, 0.7533, 0.794], ["O", 0.1554, 0.8237, 0.9642], ["O", 0.1682, 0.3399, 0.6408], ["O", 0.8962, 0.0653, 0.7465], ["Al", 0.8322, 0.814, 0.9475], ["Mg", 0.9793, 0.2193, 0.7787], ["Mg", 0.1601, 0.6649, 0.6655], ["O", 0.9969, 0.0191, 0.6411], ["Mg", 0.2091, 0.9032, 0.7261], ["O", 0.3252, 0.3153, 0.8561], ["O", 0.9995, 0.6669, 0.6894], ["O", 0.1729, 0.513, 0.6932], ["Mg", 0.3341, 0.495, 0.7194], ["O", 0.8381, 0.8225, 0.8538], ["O", 0.7087, 0.0209, 0.6883], ["Al", 0.5018, 0.3872, 0.8704], ["O", 0.5672, 0.776, 0.8067], ["O", 0.8312, 0.6658, 0.9648], ["Mg", 0.0039, 0.157, 0.9439], ["Mg", 0.1732, 0.1775, 0.6671], ["O", 0.1419, 0.06, 0.8189], ["O", 0.2637, 0.7411, 0.9047], ["Mg", 0.588, 0.2677, 0.8138], ["O", 0.0815, 0.5718, 0.8066], ["Mg", 0.518, 0.8549, 0.6656], ["Mg", 0.4781, 0.9008, 0.8185], ["Mg", 0.947, 0.9149, 0.8192], ["O", 0.6787, 0.8515, 0.6413], ["O", 0.1567, 0.9905, 0.6893], ["O", 0.6674, 0.33, 0.9616], ["Mg", 0.8579, 0.1895, 0.7177], ["O", 0.4773, 0.469, 0.7469], ["O", 0.6616, 0.3345, 0.6442], ["O", 0.101, 0.6986, 0.7468], ["Mg", 0.3144, 0.8423, 0.943], ["O", 0.1537, 0.3283, 0.9636], ["O", 0.8672, 0.0527, 0.807], ["Mg", 0.2248, 0.1852, 0.8926], ["O", 0.3319, 0.1631, 0.9635], ["O", 0.5837, 0.2787, 0.8575], ["O", 0.3442, 0.6457, 0.7501], ["Mg", 0.7324, 0.9183, 0.7759], ["O", 0.7773, 0.4374, 0.8014], ["O", 0.2648, 0.0277, 0.8848], ["O", 0.3363, 0.6727, 0.9641], ["O", 0.8299, 0.1579, 0.9621], ["O", 0.5021, 0.7126, 0.6978], ["O", 0.6594, 0.527, 0.6931], ["Al", 0.3263, 0.6328, 0.8869], ["Mg", 0.4227, 0.2706, 0.7568], ["Al", 0.8093, 0.664, 0.879], ["O", 0.6701, 0.8098, 0.9622], ["Al", 0.6554, 0.5674, 0.7309], ["O", 0.5676, 0.0789, 0.9051], ["Mg", 0.8313, 0.5046, 0.6679], ["Al", 0.8542, 0.0163, 0.6648], ["Mg", 0.2231, 0.6935, 0.7769], ["Mg", 0.653, 0.1435, 0.9452], ["Al", 0.9489, 0.7171, 0.7559]]}, "definitions": "The barrier for holes is the channel's valence edge less the insulator's, and that for electrons is the insulator's conduction edge less the channel's. By our own rule, the glass's valence edge passes over one filled level for every 20 anions, which in oxides usually puts it 0.2 to 0.7 eV under the highest, and with nitrogen can put it further. Its conduction edge passes over up to as many empty levels that are spread over fewer than ten atoms.", "run_times": ["r²SCAN and HSE06 on the channel's crystal (8 atoms): 8 s on 16 vCPUs (Intel Xeon).", "melt, quench and vibrations of the glass with PET-MAD, 6 runs (129 atoms): 3,215 to 3,412 s each on 4 vCPUs (AMD EPYC).", "r²SCAN relaxation of the glass in the DFT code, 6 runs (129 atoms): 93 to 545 s each on 16 vCPUs (AMD EPYC, Intel Xeon).", "levels of the glass in the DFT code, once with HSE06 and twice with dielectric-dependent PBE0, 6 runs (129 atoms): 276 to 616 s each on 16 vCPUs (AMD EPYC, Intel Xeon).", "melt and quench of the insulator on the channel with PET-MAD, 10 runs (296 atoms): 680 to 1,750 s each on 16 vCPUs (AMD EPYC, Intel Xeon).", "r²SCAN relaxation of the stack in the DFT code, 10 runs (392 atoms): 143 to 506 s each on 16 vCPUs (AMD EPYC, Intel Xeon)."]}